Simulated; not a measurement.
{"formula": "LaGaO3", "space_group": "Pm-3m", "property": "Seebeck coefficient against doping and temperature", "of": {"carriers": "holes"}, "method": {"name": "Boltzmann equation at a constant relaxation time, on r²SCAN's bands with spin–orbit coupling", "program": "The DFT code and BoltzTraP2 26.3.1"}, "notes": ["BoltzTraP2 interpolated the bands from 234 k-points that symmetry leaves distinct, and misses further points near the edges by about 1 meV.", "Each mass is that of one parabolic band with as many holes and the same conductivity or Seebeck coefficient.", "While one sign of carrier conducts, the coefficient depends on how the relaxation time changes with energy, and not on its length. The second set of values has scattering in proportion to the density of states, which in doped crystals missed measurements by more, nearly always falling short, and sometimes had the wrong sign.", "Doping only moves the Fermi level in the static crystal's bands, which is crude at 10²¹ per cm³. Phonon drag and polarons are left out, and whether the crystal can be so doped or so heated isn't calculated.", "The remaining notes are on the crystal's structure and ground state.", "The gap in r²SCAN is typically 20 to 30% too narrow, by our tests."], "caution": "Some of these results are doubtful; see the notes after them.", "structure": {"cell": {"a": 3.878}, "sites": [["La", "1a", 0, 0, 0], ["Ga", "1b", 0.5, 0.5, 0.5], ["O", "3c", 0, 0.5, 0.5]], "relaxed_in": "r²SCAN", "starting_structure": "a calculated one from the Materials Project"}, "values": {"net_doping_per_cm3": [1e+18, 1e+19, 1e+20, 1e+21], "seebeck_coefficient_microvolt_per_K": {"300 K": [854, 656, 458, 262], "600 K": [912, 714, 515, 317], "900 K": [939, 741, 542, 344]}, "seebeck_coefficient_with_scattering_by_density_of_states_microvolt_per_K": {"300 K": [766, 568, 375, 215], "600 K": [893, 695, 497, 304], "900 K": [938, 740, 542, 345]}, "conductivity_over_relaxation_time_1e18_per_ohm_m_s": {"300 K": [0.017, 0.17, 1.7, 17], "600 K": [0.017, 0.17, 1.7, 17], "900 K": [0.017, 0.17, 1.7, 17]}, "fermi_level_below_the_valence_band_top_eV": {"300 K": [-0.17, -0.11, -0.05, 0.01], "600 K": [-0.41, -0.29, -0.17, -0.05], "900 K": [-0.67, -0.49, -0.31, -0.12]}, "conductivity_mass_in_electron_masses": {"300 K": [1.7, 1.7, 1.7, 1.6], "600 K": [1.6, 1.6, 1.6, 1.6], "900 K": [1.6, 1.6, 1.6, 1.6]}, "seebeck_mass_in_electron_masses": {"300 K": [16, 16, 16, 16], "600 K": [13, 13, 13, 13], "900 K": [10, 11, 11, 10]}, "highest_power_factor_over_relaxation_time_1e10_W_per_m_K2_s": {"300 K": 120, "600 K": 180, "900 K": 200}, "doping_at_that_power_factor_per_cm3": {"300 K": 1e+21, "600 K": 1e+21, "900 K": 1e+21}, "seebeck_coefficient_at_that_power_factor_microvolt_per_K": {"300 K": 262, "600 K": 317, "900 K": 344}, "gap_of_these_bands_eV": 3.88}, "ground_state": {"method": "r²SCAN", "program": "dft", "energy_above_hull_meV_per_atom": 40, "magnetic_order": "none"}, "notes_on_the_results": {"notes": ["The bands have a gap of 3.88 eV, against a gap of 3.89 eV without spin–orbit coupling. r²SCAN puts empty f bands too low and filled ones too high, so these results would be unreliable if the narrow f bands of La lay near a band edge, which this calculation doesn't tell.", "Within 0.3 eV of their top, the valence bands have maxima at R (one valley, shared by 2 bands), at R (one valley, 0.02 eV lower), at R (one valley, shared by 2 bands, 0.04 eV lower) and at Γ (one valley, 0.20 eV lower). Valleys with a barrier of under 15 meV between them count as one.", "The highest power factor is sought among the dopings of 10¹⁷ to 10²¹ per cm³ that give the coefficient the carriers' own sign, and leave the Fermi level within 0.5 eV of the gap. At 300, 600 and 900 K it is still rising at one of those limits.", "The remaining notes are on the crystal's structure and ground state.", "The crystal lies 40 meV per atom above another structure of this formula, a measured one (COD 1526869) in space group Pnma."], "on_the_method": {"known_error": "In our only tests with gaps over 1 eV in r²SCAN, on three oxides and TiCoSb, whose gaps reach 2.2 eV, it fell short of all 14 measured coefficients, typically by a third."}}, "run_times": {"this_property": ["r²SCAN+SOC single point with band energies, 2 runs (5 atoms, 256 k-points): 10 s (bands at 40 k-points) and 12 s (bands at 80 k-points) on 4 vCPUs (AMD EPYC).", "r²SCAN+SOC single point with band energies (5 atoms, 256 k-points, bands at 154 k-points): 5 s on 16 vCPUs (AMD EPYC).", "BoltzTraP2, band interpolation and Boltzmann transport (5 atoms, 12 bands, 234 irreducible k-points): 18 s on 4 vCPUs (Intel Xeon).", "BoltzTraP2, band interpolation and search for valleys (5 atoms, 12 bands, 234 irreducible k-points): 5 s on 4 vCPUs (AMD EPYC).", "Together these used 4.3 vCPU-minutes."]}}